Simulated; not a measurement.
{"material": "amorphous Sb₁₇Ge₁₀Te₇₃", "family": "selector and phase-change alloys", "design": {"base": "Te", "second": "Sb", "second_percent": 17, "third": "Ge", "third_percent": 10, "fourth": null, "fourth_percent": 0}, "nominal_atomic_percent": {"Ge": 10.0, "Sb": 17.0, "Te": 73.0}, "method": "One cell of this glass, which learned potentials quenched from the melt and DFT then relaxed. One cell's values scatter about the glass's. The melts were cooled under a load, which was chosen to bring six trial glasses near their measured densities. So fast a quench leaves more disorder than a real glass has, and the composition may really crystallise or unmix. VASP then calculated the cells in r²SCAN+rVV10 at one k-point, without spin. A cell counts as relaxed if no force is over 0.15 eV/Å. A learned potential proposes how the ions follow a strain or a field, and directions in which it slides are pinned. That can leave one cell's modulus a fifth too high. The moduli are Voigt's averages, an upper bound. Neighbours are counted within 0.4 Å of the sum of their covalent radii but not across four-membered rings, and their means are over the atoms. The mean bond length averages each kind of bond's median. The formation energy is from the elements' crystals and molecules, whose runs had their own cutoff and k-meshes, with no correction. The electrons' responses are plain r²SCAN's. The spectrum is of independent electrons on a finer mesh, with the empty bands raised by HSE06's shift. Tauc's line is fitted where α is 100,000 to 400,000 per cm. The index is at 1550 nm, from that spectrum alone. The index leaves out the defects' absorption, below the Tauc gap or under 0.25 eV in r²SCAN. A nearly gapless cell's index can be a fifth from the others'.", "check_against_measurements": {"summary": "Against measurements on chalcogenide films and glasses, this method's mean error, and its root-mean-square error in a change, were: density 3% low and 4% (32 cases, and 1 with no value); Young's modulus 14% low and 20% (32 cases); index 7% high and 11% (18 cases); dielectric constant κ 4% high and 24% (8 cases, and 2 with no value); Tauc gap 22% low and 29% (27 cases). Over amorphous materials of all sorts, they were 1% high and 2% for 50 bond lengths, and 1% high and 13% for 53 coordination numbers. Between like materials the Tauc gap did no better than predicting no change. There were too few cases to judge dielectric constant κ. No formation energy or thermal conductivity was compared.", "properties": {"density": {"bar": "met", "least_change_taken_as_resolved": "10%"}, "Young's modulus": {"bar": "missed, with an error in a change of 20%, against a bar of 13% and 44% for predicting no change", "least_change_taken_as_resolved": "22%"}, "refractive index": {"bar": "missed, with an error in a change of 11%, against a bar of 3.5% and 22% for predicting no change", "least_change_taken_as_resolved": "13%"}, "mean bond length": {"bar": "missed, with an error in a change of 2.7% among films, against a bar of 2% and 22% for predicting no change", "least_change_taken_as_resolved": "4%"}, "mean coordination number": {"bar": "missed, with an error in a change of 13% (15% among films), against a bar of 10% and 69% for predicting no change", "least_change_taken_as_resolved": "17%"}}, "failed": {"Tauc gap, between like materials": "an error in a change of 29%, against a bar of 9% and 24% for predicting no change"}}, "atoms_in_the_cell": {"Ge": 10, "Sb": 18, "Te": 75}, "density_g_per_cm3": 5.842, "youngs_modulus_gpa": 24.838, "mean_coordination": 2.621, "mean_bond_length_angstrom": 2.84, "formation_energy_ev_per_atom": 0.051, "refractive_index": 5.341, "bulk_modulus_gpa": 18.255, "shear_modulus_gpa": 9.754, "hse06_gap_between_levels_at_gamma_ev": 0.508, "failures": ["It gave no response to a field. Its gap in r²SCAN is under 0.25 eV, which is too narrow for a finite field."], "structure_from_the_learned_potential": {"cubic_cell_side_angstrom": 15.219, "positions_angstrom": {"Ge": [[14.903, 7.675, 11.745], [2.345, 3.782, 4.951], [13.543, 14.702, 7.503], [7.51, 1.505, 1.271], [14.283, 10.111, 12.494], [4.385, 12.665, 11.055], [0.087, 12.364, 4.862], [0.568, 2.882, 7.866], [1.102, 6.6, 13.5], [1.929, 9.137, 6.249]], "Sb": [[15.088, 11.916, 0.771], [10.436, 12.115, 11.327], [10.806, 4.574, 10.831], [7.457, 2.385, 12.532], [8.036, 5.518, 7.599], [13.841, 3.838, 4.55], [5.974, 4.83, 0.288], [10.844, 8.506, 12.927], [8.214, 13.199, 8.038], [9.172, 0.068, 4.319], [6.59, 9.615, 8.833], [9.89, 7.788, 3.874], [4.131, 1.216, 14.149], [6.125, 8.345, 1.838], [12.72, 0.642, 11.118], [7.437, 11.221, 4.569], [12.813, 7.03, 6.461], [11.089, 2.596, 7.272]], "Te": [[3.441, 0.344, 11.184], [7.122, 7.719, 14.293], [3.155, 14.286, 2.502], [7.554, 14.073, 10.704], [9.005, 10.893, 13.374], [11.266, 14.898, 8.796], [0.352, 14.792, 3.914], [2.532, 11.624, 5.52], [6.086, 5.771, 9.707], [3.638, 7.321, 13.598], [4.823, 2.481, 1.561], [12.802, 6.262, 12.532], [5.094, 14.865, 4.724], [12.116, 7.511, 2.029], [0.195, 0.223, 9.269], [14.324, 10.597, 3.182], [14.998, 3.199, 11.888], [5.713, 11.988, 7.54], [6.213, 3.335, 5.673], [1.491, 9.969, 14.698], [7.289, 0.445, 6.64], [0.893, 5.35, 6.427], [12.299, 10.011, 10.6], [10.154, 6.984, 8.94], [4.493, 5.197, 4.39], [2.024, 13.836, 7.879], [15.006, 9.111, 7.78], [13.726, 12.176, 6.942], [11.495, 9.363, 5.677], [14.092, 6.7, 3.892], [3.966, 8.168, 7.664], [3.854, 11.621, 2.208], [2.257, 8.07, 3.873], [12.727, 10.79, 14.897], [5.044, 8.673, 4.81], [8.601, 3.522, 14.9], [9.914, 12.436, 5.222], [2.265, 11.593, 9.579], [8.769, 7.234, 11.387], [5.228, 11.904, 15.048], [13.631, 1.193, 14.756], [3.55, 6.384, 1.043], [1.879, 3.88, 10.075], [1.043, 0.552, 15.066], [6.76, 15.19, 13.882], [10.746, 2.04, 12.512], [7.035, 14.071, 2.823], [2.795, 1.784, 6.596], [13.127, 0.617, 5.172], [1.258, 4.005, 14.063], [12.776, 13.613, 12.88], [8.834, 3.102, 8.977], [2.976, 12.571, 13.481], [7.363, 5.973, 2.733], [10.396, 0.598, 1.522], [11.713, 3.501, 2.629], [4.83, 3.656, 12.857], [13.344, 3.835, 0.442], [12.946, 3.743, 9.038], [9.553, 13.352, 0.557], [8.604, 9.908, 2.239], [0.636, 6.748, 9.424], [9.277, 10.622, 9.054], [7.752, 8.69, 6.038], [0.122, 7.68, 0.425], [9.662, 6.965, 15.152], [8.253, 2.876, 3.64], [0.838, 3.141, 2.907], [4.534, 3.748, 8.328], [0.033, 12.432, 11.467], [5.753, 0.979, 9.838], [11.573, 12.083, 2.057], [3.196, 8.529, 10.555], [10.671, 5.156, 5.668], [5.451, 10.024, 11.506]]}}, "structure_relaxed_by_dft": {"cubic_cell_side_angstrom": 15.255, "positions_angstrom": {"Ge": [[14.915, 7.765, 11.607], [2.515, 3.761, 4.735], [13.271, 14.625, 7.666], [7.671, 1.409, 0.949], [14.377, 10.024, 12.899], [4.355, 12.802, 11.137], [15.209, 12.343, 5.098], [0.516, 2.895, 7.501], [1.103, 6.572, 13.294], [2.085, 9.314, 6.322]], "Sb": [[15.017, 11.723, 1.057], [10.346, 12.223, 11.548], [10.994, 4.797, 10.568], [7.551, 2.365, 12.317], [8.224, 5.788, 7.483], [13.893, 3.64, 4.436], [5.89, 4.711, 0.089], [10.616, 8.47, 13.077], [8.438, 13.338, 7.914], [9.253, 0.204, 4.2], [6.73, 9.771, 8.731], [10.098, 7.751, 3.958], [4.298, 1.009, 14.129], [6.035, 8.549, 1.935], [13.148, 0.75, 12.406], [7.462, 11.405, 4.56], [12.682, 6.832, 6.638], [10.63, 2.066, 7.44]], "Te": [[3.536, 0.388, 11.214], [7.133, 7.465, 14.074], [3.145, 14.617, 2.707], [7.443, 14.051, 10.703], [8.689, 10.837, 13.302], [11.076, 14.994, 9.083], [0.069, 14.821, 4.202], [2.489, 11.875, 5.65], [6.069, 5.933, 9.538], [3.64, 7.233, 13.365], [4.824, 2.432, 1.481], [12.813, 6.402, 12.546], [5.135, 15.067, 4.683], [12.379, 7.396, 2.184], [15.126, 0.444, 9.217], [14.246, 10.474, 3.493], [14.839, 3.578, 11.467], [5.768, 12.147, 7.535], [6.371, 3.486, 5.615], [1.513, 9.902, 14.965], [7.725, 0.765, 6.683], [1.197, 5.447, 6.25], [12.141, 9.947, 11.159], [10.288, 7.235, 8.998], [4.659, 5.321, 4.279], [1.878, 14.148, 8.111], [15.075, 8.98, 7.655], [13.845, 12.102, 7.346], [11.645, 9.291, 5.773], [14.302, 6.51, 4.152], [4.036, 8.162, 7.839], [3.599, 11.88, 2.415], [2.316, 8.328, 3.889], [12.733, 10.463, 15.157], [5.134, 8.778, 4.671], [8.617, 3.561, 14.702], [9.968, 12.545, 5.263], [2.112, 11.87, 9.745], [8.621, 7.089, 11.516], [5.183, 12.084, 0.102], [14.068, 1.097, 15.12], [3.392, 6.128, 0.722], [1.844, 3.766, 9.726], [1.466, 14.988, 14.523], [7.136, 15.141, 13.69], [10.856, 2.315, 12.58], [7.084, 14.109, 2.825], [2.887, 1.783, 6.442], [12.821, 0.373, 5.267], [1.176, 3.993, 13.71], [12.613, 13.353, 13.504], [8.726, 3.402, 9.101], [3.003, 12.566, 13.64], [7.407, 6.069, 2.528], [10.345, 0.532, 1.25], [11.87, 3.453, 2.478], [4.91, 3.558, 12.805], [13.502, 3.817, 0.273], [12.844, 3.658, 8.662], [9.583, 13.213, 0.496], [8.478, 10.029, 2.246], [0.672, 6.705, 9.308], [9.436, 10.836, 9.065], [7.825, 8.786, 6.068], [0.287, 7.474, 0.433], [9.396, 6.988, 0.422], [8.222, 2.833, 3.317], [0.904, 3.059, 2.773], [4.678, 3.782, 8.155], [14.889, 12.5, 11.879], [5.8, 0.941, 9.712], [11.498, 12.037, 2.194], [3.24, 8.799, 10.545], [10.605, 5.177, 5.462], [5.516, 10.127, 11.529]]}}, "run_times": ["melt and quench on a learned NEP in LAMMPS, and an anneal on PET-MAD-S 1.6, 6 runs (97 to 103 atoms): 700 to 1,201 s each on 4 vCPUs (AMD EPYC).", "r²SCAN+rVV10 relaxation in VASP, 5 runs (97 to 103 atoms): 1,228 to 2,811 s each on 16 vCPUs (AMD EPYC, Intel Xeon).", "r²SCAN response to a field in VASP (97 atoms): 3,046 s on 16 vCPUs (AMD EPYC).", "r²SCAN+rVV10 force constants in VASP (97 atoms): 508 s on 16 vCPUs (Intel Xeon).", "r²SCAN+rVV10 elastic constants in VASP, 5 runs (97 to 103 atoms): 1,137 to 2,462 s each on 16 vCPUs (AMD EPYC, Intel Xeon).", "HSE06 levels in VASP, 3 runs (97 to 103 atoms): 203 to 359 s each on 16 vCPUs (AMD EPYC, Intel Xeon).", "r²SCAN optical spectrum in VASP, 3 runs (97 to 103 atoms): 522 to 948 s each on 16 vCPUs (AMD EPYC, Intel Xeon).", "r²SCAN response to a field in VASP, with no result, 2 runs: 118 to 10,647 s each on 16 vCPUs (AMD EPYC)."]}